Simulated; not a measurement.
{"step": "Ir(hfac)(CO)2* → Ir(hfac)(CO)* + CO*", "covered_by": "B*, 37 in the cell, or 23.0 a nm²", "abbreviations": {"hfac": "hexafluoroacetylacetonate, C5HO2F6"}, "face": "Ir(111)", "about": "Part of a network of reactions for the thermal atomic layer deposition of Ir on itself. The slab was cut from the crystal at rev-vdW-DF2's lattice (a = 3.859 Å), and is 11.1 Å thick, with its lowest 67% of atoms held. In rev-vdW-DF2's tests of this slab with Cl, CO and an adatom, a finer k-mesh than the energies' moved an energy of adsorption by up to 0.02 eV (1.0%), a wider cell (where the site was the same) by 0.05 eV (2.3%), and more held layers by 0.06 eV (2.9%), where the percentages are of those energies' mean size.", "method": "Plane-wave PAW DFT in our DFT code. rev-vdW-DF2 made the structures and vibrations, from starts that learned potentials proposed, and r²SCAN+rVV10, optB88-vdW and RPBE are single points on those structures. optB88-vdW is close kin to rev-vdW-DF2, so their agreement shows little. RPBE has no dispersion, so it binds large fragments too weakly, to the slab and to each other. A star marks what is adsorbed. Energies are electronic, with no zero-point energy unless they say so. PET-MAD ran with D3 dispersion. The slab is Ir150, with its lowest 100 atoms held, in a cell of 1.61 nm² by 32.5 Å, with a dipole correction. Its k-mesh is 2×2 shifted for structures and 3×3 shifted for energies, which are extrapolated from a Gaussian smearing of 0.2 eV. Each energy had a search for lower electronic states. rev-vdW-DF2's also tested for a magnet, and the other methods have spin only where it found one. In a bond or a structure the slab's atoms are marked (s) and the layer's (l), and z is from the slab's highest atom under the layer alone. Atoms count as bonded within 1.22 times the sum of their covalent radii plus 0.1 Å, and hollows of different stacking aren't told apart. Wavenumbers are with the slab held still, so by the reduced mass the stretch of a bond to one of its atoms is too low, by up to about half where that atom is much the lighter. The layer is held still too, so the stretch of a heavy atom's bond to one of its light atoms can be several times too low. The layer serves as the surface. Its atoms stay near their places in the lowest arrangement found in which all touch the slab, and none of the slab's moves by over about 1.8 Å. Each energy is taken against that layer alone. Whatever the equation names is added to the whole layer. Whether such a layer would form, or last at a process's temperature, isn't tested here. Each reactant and product is at its lowest found, in a cell of its own with the whole layer.", "the_layer_alone_in_rev-vdW-DF2": {"copies_by_their_bonds": {"B to 2 Ir": 13, "B to 3 Ir": 13, "B to 1 Ir": 10, "no bond to the slab": 1}, "contacts_of_bonding_length_between_copies": {"B–B": 57}}, "search": "The learned potential PET-MAD began 18 scans and 40 guesses with the bonds half made, and refined the lowest. DFT tried 2 of its lowest paths, and a lower one may exist. Moves between sites are taken to be faster than the step.", "known_errors": ["Against 15 barriers of small molecules on Ru, Rh, Ir and NiAl, derived from measurements (three are those of functionals that match molecular beams, one of them RPBE), the mean absolute error was 0.41 eV (46% of the mean size) in rev-vdW-DF2, 0.50 (55%) in r²SCAN+rVV10, 0.35 (39%) in optB88-vdW and 0.16 (18%) in RPBE. On average rev-vdW-DF2 put the 7 from the gas 0.56 eV (77%) too low, the 5 splittings on the surface 0.29 eV (31%) too low and the 3 recombinations 0.28 eV (22%) too high. In rev-vdW-DF2, 29 differences between them of over 0.2 eV (0.87 on average) were 58% off, and 86% had the right sign. So rev-vdW-DF2 missed our pass mark (0.2 eV and 25%, with differences under 50% off and 85% right in sign). RPBE met it. Trends between faces are barely tested. No measured case had a halogen, a precursor or a large ligand, or was on Mo or a silicide.", "In all 26 whole reactions that were checked against tabulated enthalpies (of metal halides, carbonyls and RuO₄), all four methods put the way from the gaseous precursor to the film too far uphill, by a mean 1.6 to 1.9 eV a molecule (47% to 57% of the mean size). Their spread doesn't show this error, and how it's shared among the steps is unknown.", "That check is of clean faces. Among spectators only two values were checked, water's binding among O on Ru and CO's barrier to burning among O on Rh (with 0.44 of a layer, against the measured 0.5), and the mean absolute error was 0.18 eV (20% of the mean size) in rev-vdW-DF2, 0.33 (37%) in r²SCAN+rVV10, 0.18 (21%) in optB88-vdW and 0.27 (30%) in RPBE. These are too few for a pass.", "A lower arrangement may exist. A fragment that is no step's reactant has seldom had such a start.", "Of 161 random states and tops on covered faces, a search twice as long from another seed found one lower by over 0.1 eV for 29 (18%), by 1.12 eV at most, and only a higher one for 25. It found one for 1 of the 2 that had none.", "In 14 random cases with no spin in the narrower cells, VASP's r²SCAN+rVV10 gave the saddles' heights over their two ends within 0.008 eV of this program's on average (1.0% of their mean size), and 0.04 eV at worst."], "outcome": "The top is a saddle that was converged on DFT's forces, with a negative curvature along its mode. DFT relaxations from its two sides gave the structures before and after it. Those could stop at 0.05 eV/Å, so either may be a shelf and no true minimum.", "top_above_the_reactants_eV": {"covered": {"rev-vdW-DF2": 0.86, "r²SCAN+rVV10": 0.94, "optB88-vdW": 0.79, "RPBE": 0.86, "range": "0.15 eV, 17% of their mean size (0.15 eV without RPBE)"}, "clean": {"rev-vdW-DF2": 0.32, "r²SCAN+rVV10": 0.28, "optB88-vdW": 0.3, "RPBE": 0.22}}, "top_above_the_free_molecule_eV": {"covered": {"rev-vdW-DF2": -2.93, "r²SCAN+rVV10": -3.25, "optB88-vdW": -2.94, "RPBE": -0.01, "range": "3.24 eV, 142% of their mean size (0.32 eV without RPBE)", "signs": "too near zero to tell"}, "clean": {"rev-vdW-DF2": -2.53, "r²SCAN+rVV10": -3.34, "optB88-vdW": -2.54, "RPBE": 0.15}}, "rise_of_the_top_from_the_clean_face_eV": {"rev-vdW-DF2": -0.4, "r²SCAN+rVV10": 0.09, "optB88-vdW": -0.4, "RPBE": -0.17, "range": "0.49 eV, 185% of their mean size (0.49 eV without RPBE)", "signs": "differ"}, "rates": {"about": "By transition-state theory, at kT/h over the highest in free energy of the top and the two sides, with no tunnelling, diffusion or count of equivalent paths. Where two fragments meet, a constant is per site, and is to be multiplied by both coverages. The adsorbate's atoms vibrate harmonically on a rigid slab, with imaginary modes and those under 50 cm⁻¹ raised to that, which understates the entropy of what is loosely bound. They leave out the layer's own vibrations and the entropy of its arrangements. The products apart have no energy here, so no rise to them is counted.", "°C": [200, 300, 400], "forward": {"rev-vdW-DF2_zero_point_change_to_the_top_eV": -0.06, "rev-vdW-DF2_prefactor_over_the_top_at_300_°C_per_s": "5.9e+13", "log10_rate_constant_per_s": {"rev-vdW-DF2": [5.1, 6.7, 7.8], "r²SCAN+rVV10": [4.3, 6.0, 7.2], "optB88-vdW": [5.9, 7.3, 8.4], "RPBE": [5.1, 6.7, 7.8], "range": [1.6, 1.3, 1.2], "range_without_RPBE": [1.6, 1.3, 1.2]}}, "from_the_gas": {"about": "Of an ideal gas that is trapped at every collision, and then either leaves or takes this step, on 15 sites a nm².", "collisions_per_site_and_s_at_10_Pa": [3800.0, 3400.0, 3200.0], "log10_chance_per_collision": {"rev-vdW-DF2": [0.0, 0.0, 0.0], "r²SCAN+rVV10": [0.0, 0.0, 0.0], "optB88-vdW": [0.0, 0.0, 0.0], "RPBE": [-7.4, -7.3, -7.2], "range": [7.4, 7.3, 7.2], "range_without_RPBE": [0.0, 0.0, 0.0]}}}, "in_rev-vdW-DF2": {"apart": {"Ir(hfac)(CO)2*": "Ir to 2 B; O to 1 B (×2); C to 1 B (×2)"}, "along_the_path": {"before": {"eV_against_the_top_on_the_structures_mesh": -0.86, "parting_Ir1–C4_Å": 2.02, "bonded": "Ir to 2 B; O to 1 B (×2); C to 1 B (×2)"}, "top": {"eV_against_the_top_on_the_structures_mesh": 0.0, "parting_Ir1–C4_Å": 3.44, "bonded": "Ir to 2 B; O to 1 B (×2); C to 1 B (×2)"}, "after": {"eV_against_the_top_on_the_structures_mesh": -1.27, "parting_Ir1–C4_Å": 2.96, "bonded": "Ir to 2 B; C to 1 B (×3); O to 1 B (×2)"}}, "at_the_top": {"bonds_to_the_slab_Å": {"Ir1–B(l)": [2.02, 2.6], "O6–B(l)": [1.46], "C7–B(l)": [1.59], "C8–B(l)": [1.66], "O11–B(l)": [1.38]}, "own_bonds_Å": {"Ir1–C2": 1.83, "C2–O3": 1.16, "C4–O5": 1.14, "Ir1–O6": 2.1, "O6–C7": 1.46, "C7–C8": 1.54, "Ir1–C10": 2.14, "C8–C10": 1.54, "C10–O11": 1.42, "C10–C12": 1.54, "C12–F13": 1.36, "C12–F14": 1.36, "C12–F15": 1.35, "C7–C16": 1.52, "C16–F17": 1.35, "C16–F18": 1.35, "C16–F19": 1.36}, "bader_charge_e": -2.67, "bader_charges_e": {"Ir1": 0.38, "C2": 0.96, "O3": -1.08, "C4": 1.08, "O5": -1.12, "O6": -1.23, "C7": -0.1, "C8": -0.44, "C10": 0.42, "O11": -1.31, "C12": 1.74, "F13": -0.62, "F14": -0.63, "F15": -0.63, "C16": 1.73, "F17": -0.63, "F18": -0.63, "F19": -0.62}, "work_function_eV": {"the_layer_alone": 5.33, "with_it": 5.46}, "wavenumbers_cm-1": "97i 42 52 54 58 62 69 76 91 100 114 122 139 145 156 184 193 211 251 266 278 288 332 355 430 487 494 505 512 536 537 567 574 618 646 669 676 703 768 801 851 925 969 982 1010 1063 1085 1095 1102 1109 1120 1192 1238 1282 2003 2062 2968", "structure_Å": "Ir1 0.00 0.00 3.08; C2 -1.10 1.26 3.83; O3 -1.67 2.03 4.48; C4 2.88 1.71 3.86; O5 3.92 1.26 3.98; O6 1.48 -1.47 2.84; C7 1.13 -2.82 3.28; C8 -0.39 -2.97 3.46; H9 -0.59 -3.62 4.33; C10 -1.23 -1.68 3.56; O11 -2.32 -1.83 2.67; C12 -1.89 -1.54 4.94; F13 -2.49 -2.70 5.33; F14 -0.96 -1.23 5.88; F15 -2.84 -0.58 4.96; C16 1.99 -3.14 4.48; F17 3.31 -3.08 4.19; F18 1.72 -4.40 4.93; F19 1.77 -2.28 5.51; B(l) 1.49 1.78 1.90; B(l) -0.63 0.13 1.17; B(l) 1.99 -1.35 1.48; B(l) 1.17 -3.74 1.98; B(l) -0.62 -3.83 2.06; B(l) -2.10 -2.17 1.35"}}, "notes_on_the_results": {"doubts": ["Ir(hfac)(CO)2* moves an atom of the slab or the layer by 1.02 Å, so it doesn't simply lie on the face as that was cut.", "The top moves an atom of the slab or the layer by 0.99 Å, so it doesn't simply lie on the face as that was cut."]}, "run_times": ["a search for a fragment's layers with the learned potential PET-MAD (188 atoms): 7,810 s on 16 vCPUs (Intel Xeon).", "anneals by molecular dynamics, and relaxations with a learned potential, and not DFT (187 atoms): 65 s on one shared H100.", "relaxations with a learned potential, and not DFT (187 atoms): 2 s on one shared H100.", "rev-vdW-DF2 relaxation of a slab in our DFT code, 5 runs (187 atoms): 374 to 954 s each on 16 vCPUs (AMD EPYC, Intel Xeon).", "a run of our DFT code that needed more memory, 2 runs (187 atoms): 269 to 384 s each on 16 vCPUs (AMD EPYC).", "rev-vdW-DF2 single point on a slab in our DFT code, with a search for lower electronic states, 3 runs (187 to 206 atoms): 719 to 2,586 s each on 32 vCPUs (AMD EPYC, Intel Xeon).", "a search for a fragment's poses with the learned potential PET-MAD (206 atoms): 3,823 s on 16 vCPUs (AMD EPYC).", "a search for a step's saddles with the learned potential PET-MAD (206 atoms): 6,359 s on 16 vCPUs (Intel Xeon).", "rev-vdW-DF2 search for a saddle and its ends in our DFT code, with the learned potential PET-MAD choosing the steps (206 atoms): 12,085 s on 16 vCPUs (Intel Xeon).", "r²SCAN+rVV10 single point on a slab in our DFT code, with a search for lower electronic states (187 atoms): 989 s on 16 vCPUs (AMD EPYC).", "optB88-vdW single point on a slab in our DFT code, with a search for lower electronic states (187 atoms): 411 s on 16 vCPUs (AMD EPYC).", "RPBE single point on a slab in our DFT code, with a search for lower electronic states (187 atoms): 349 s on 16 vCPUs (AMD EPYC).", "rev-vdW-DF2 single point on a slab in our DFT code, with a search for lower electronic states (187 atoms): 112 s on 16 vCPUs (AMD EPYC).", "r²SCAN+rVV10 single point on a slab in our DFT code, with a search for lower electronic states (206 atoms): 513 s on 32 vCPUs (AMD EPYC).", "optB88-vdW single point on a slab in our DFT code, with a search for lower electronic states (206 atoms): 182 s on 32 vCPUs (AMD EPYC).", "RPBE single point on a slab in our DFT code, with a search for lower electronic states (206 atoms): 193 s on 32 vCPUs (Intel Xeon).", "rev-vdW-DF2 force constants of an adsorbate by finite differences in our DFT code, 4 runs (206 atoms): 2,078 to 7,262 s each on 16 vCPUs (AMD EPYC, Intel Xeon)."]}